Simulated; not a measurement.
{"formula": "Ni3In2Te2", "space_group": "R-3m", "property": "magnetic moments under pressure", "method": {"name": "r²SCAN, from cells of slightly less and more volume with the shape and atoms relaxed, at 0 K", "program": "dft", "known_error": "In our tests of r²SCAN on three strongly magnetic metals, the net moment's fall with pressure was within 12% of the measured one in two of them, but three times too small in YFe₂, and in 29 crystals whose d ln m/d ln V was 1 or more, another meta-GGA found no magnetic order in half, and typically differed by a factor of two in the rest."}, "notes": ["The values leave out spin–orbit coupling."], "caution": "Some of these results are doubtful; see the notes after them.", "values": {"log_moment_slope_with_log_volume": null, "hydrostatic_bulk_modulus_GPa": 67.4}, "structure": {"cell": {"a": 5.471, "c": 15.558}, "sites": [["Ni", "9d", 0.5, 0, 0.5], ["In", "3a", 0, 0, 0], ["In", "3b", 0, 0, 0.5], ["Te", "6c", 0, 0, 0.286]], "relaxed_in": "r²SCAN", "starting_structure": "a calculated one from the Alexandria database"}, "ground_state": {"method": "r²SCAN", "program": "dft", "energy_above_hull_meV_per_atom": 136, "magnetic_order": "ferromagnetic", "kind_of_order_is_decided_in_this_method": false}, "notes_on_the_results": {"notes": ["With 2% less and more volume (steps of 0.02 in ln V), and the shape and atoms relaxed, in the same magnetic order, the pressure changes by +1.44 and −1.26 GPa, which is a bulk modulus of 67.4 GPa. Each 1% of volume changes a by 0.26% and c by 0.47%.", "The integral of the spin density's size, which is 0.07 μB per atom, changes by −28.35% when squeezed and by +16.36% when stretched. Those make no single slope, as where the spin state changes. The squeezed side alone gives a d ln m/d ln V of 14.18 and the stretched side 8.18, and neither counts as a result.", "The remaining notes are on the crystal's structure and ground state.", "The magnetic order is undecided, since the lowest states are too close to rank with confidence. DFT often gives a metal weak moments that the real one lacks, so this one's may not be real."]}, "run_times": {"this_property": ["r²SCAN relaxation in a fixed cell, 7 runs (7 atoms, 9×9×9 k-mesh, spin-polarised): from 13 s (1 step) to 60 s (3 steps) on 16 vCPUs (Intel Xeon), summing to 3.3 min."]}}